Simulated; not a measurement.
{"step": "TiNCl2* → TiCl2* + N*", "face": "TiN(100)", "about": "Part of a network of reactions for the thermal atomic layer deposition of TiN on itself. The slab was cut from the crystal at rev-vdW-DF2's lattice (a = 4.230 Å), and is 6.4 Å thick, with its lowest 50% of atoms held and N and Ti outermost. In rev-vdW-DF2 it had the lowest surface energy of 6 endings with the film's own formula, of 6 low-index faces that aren't polar, each in its smallest cell. In rev-vdW-DF2's tests of this slab with Cl, CO and an adatom, a finer k-mesh than the energies' moved an energy of adsorption by up to 0.03 eV (1.4%), a wider cell (where the site was the same) by 0.010 eV (0.5%), and more held layers by 0.12 eV (6.2%), where the percentages are of those energies' mean size. Its low work function can bring the program's warning of density in the vacuum, but 7.5 Å more vacuum moved the energies of NH₃, NH₂ and Br by under 0.001 eV (0.1% of their binding). Vibrations are taken on a rigid slab, so by the reduced mass the stretch of a bond to one of its N, other than H's, can be a quarter or more too low.", "method": "Plane-wave PAW DFT in our DFT code. rev-vdW-DF2 made the structures and vibrations, from starts that learned potentials proposed, and r²SCAN+rVV10, optB88-vdW and RPBE are single points on those structures. optB88-vdW is close kin to rev-vdW-DF2, so their agreement shows little, and RPBE has no dispersion, so it binds large fragments too weakly. A star marks what is adsorbed. Each fragment is alone in its cell on a clean face, where a film that grows is crowded and rough. Energies are electronic, with no zero-point energy unless they say so. The slab is Ti48N48, with its lowest 48 atoms held, in a cell of 1.07 nm² by 22.5 Å, with a dipole correction. Its k-mesh is 2×2 shifted for structures and 3×3 for energies, which are extrapolated from a Gaussian smearing of 0.2 eV. Each energy had a search for lower electronic states. rev-vdW-DF2's also tested for a magnet, and the other methods have spin only where it found one. Wavenumbers are with the slab held still, so by the reduced mass the stretch of a bond to one of its atoms is too low, by up to about half where that atom is much the lighter. Reactants and products are each at their lowest found, and apart, from runs that aren't among those timed here. Atoms count as bonded within 1.22 times the sum of their covalent radii plus 0.1 Å, and hollows of different stacking aren't told apart.", "search": "The learned potential PET-MAD began 18 scans and 40 guesses with the bonds half made, and refined the lowest, which it also tried at 24 other places. Another learned potential climbed from 32 copies of the lowest tops. DFT tried 2 of the lowest paths, and a lower one may exist. Moves between sites and conformers are taken to be faster than the step. One calculator jumped between all these structures, which is the likely cause of any warning on its trajectory's energy.", "known_errors": ["Against 15 barriers of small molecules on Ru, Rh, Ir and NiAl, derived from measurements (three are those of functionals that match molecular beams, one of them RPBE), the mean absolute error was 0.41 eV (46% of the mean size) in rev-vdW-DF2, 0.50 (55%) in r²SCAN+rVV10, 0.35 (39%) in optB88-vdW and 0.16 (18%) in RPBE. On average rev-vdW-DF2 put the 7 from the gas 0.56 eV (77%) too low, the 5 splittings on the surface 0.29 eV (31%) too low and the 3 recombinations 0.28 eV (22%) too high. In rev-vdW-DF2, 29 differences between them of over 0.2 eV (0.87 on average) were 58% off, and 86% had the right sign. So rev-vdW-DF2 missed our pass mark (0.2 eV and 25%, with differences under 50% off and 85% right in sign). RPBE met it. Trends between faces are barely tested. No measured case had a halogen, a precursor or a large ligand, or was on Mo or a silicide.", "In all 26 whole reactions that were checked against tabulated enthalpies (of metal halides, carbonyls and RuO₄), all four methods put the way from the gaseous precursor to the film too far uphill, by a mean 1.6 to 1.9 eV a molecule (47% to 57% of the mean size). Their spread doesn't show this error, and how it's shared among the steps is unknown.", "A random 162 steps were searched again on PET-MAD alone, about three times as hard and from another seed. In rev-vdW-DF2 its top was over 0.1 eV lower (about 14% of a typical barrier) in 24, and that much higher in 11. Only 10 of the lower ones were converged saddles that lead to the products, and those were at most 0.5 eV lower.", "As a test of the program alone, VASP made r²SCAN+rVV10 single points on the same structures for 1099 steps of smaller fragments without spin. Its barriers differed from our DFT code's by a mean 0.004 eV (0.6% of their mean size), and by at most 0.03."], "outcome": "The top is a saddle that was converged on DFT's forces, with a negative curvature along its mode. DFT relaxations from its two sides gave the structures before and after it. Those could stop at 0.05 eV/Å, so either may be a shelf and no true minimum.", "top_above_the_reactants_eV": {"rev-vdW-DF2": 2.82, "r²SCAN+rVV10": 2.98, "optB88-vdW": 2.93, "RPBE": 2.96, "range": "0.16 eV, 5% of their mean size (0.16 eV without RPBE)"}, "reaction_energy_eV": {"rev-vdW-DF2": 2.67, "r²SCAN+rVV10": 2.85, "optB88-vdW": 2.76, "RPBE": 2.81, "range": "0.18 eV, 6% of their mean size (0.18 eV without RPBE)", "signs": "agree"}, "rates": {"about": "By transition-state theory, at kT/h over the highest in free energy of the top and the two sides, with no tunnelling, diffusion or count of equivalent paths. Where two fragments meet, a constant is per site, and is to be multiplied by both coverages. The adsorbate's atoms vibrate harmonically on a rigid slab, with imaginary modes and those under 50 cm⁻¹ raised to that, which understates the entropy of what is loosely bound.", "°C": [200, 300, 400], "forward": {"rev-vdW-DF2_zero_point_change_to_the_top_eV": -0.03, "rev-vdW-DF2_prefactor_over_the_top_at_300_°C_per_s": "5.5e+12", "log10_rate_constant_per_s": {"rev-vdW-DF2": [-17.1, -11.8, -8.2], "r²SCAN+rVV10": [-18.8, -13.2, -9.3], "optB88-vdW": [-18.2, -12.7, -8.9], "RPBE": [-18.5, -13.0, -9.2], "range": [1.7, 1.4, 1.1], "range_without_RPBE": [1.7, 1.4, 1.1]}}, "backward": {"rev-vdW-DF2_zero_point_change_to_the_top_eV": -0.01, "rev-vdW-DF2_prefactor_over_the_top_at_300_°C_per_s": "3.3e+12", "log10_rate_constant_per_s": {"rev-vdW-DF2": [11.0, 11.3, 11.5], "r²SCAN+rVV10": [11.3, 11.5, 11.7], "optB88-vdW": [10.9, 11.2, 11.4], "RPBE": [11.1, 11.3, 11.5], "range": [0.4, 0.3, 0.3], "range_without_RPBE": [0.4, 0.3, 0.3]}}}, "in_rev-vdW-DF2": {"apart": {"TiNCl2*": "Ti to 1 N and 4 Ti; Cl to 1 Ti (×2); N to 1 Ti", "TiCl2*": "Ti to 1 N and 4 Ti; Cl to 1 Ti (×2)", "N*": "N to 1 N and 2 Ti"}, "along_the_path": {"before": {"eV_against_the_top_on_the_structures_mesh": -1.1, "parting_Ti1–N4_Å": 1.9, "bonded": "Ti to 1 N and 4 Ti; Cl to 1 Ti (×2); N to 1 N and 2 Ti"}, "top": {"eV_against_the_top_on_the_structures_mesh": 0.0, "parting_Ti1–N4_Å": 3.04, "bonded": "Ti to 1 N and 4 Ti; Cl to 1 Ti (×2); N to 1 N and 2 Ti"}, "after": {"eV_against_the_top_on_the_structures_mesh": -0.02, "parting_Ti1–N4_Å": 3.36, "bonded": "Ti to 1 N and 4 Ti; Cl to 1 Ti (×2); N to 1 N and 2 Ti"}}, "at_the_top": {"bonds_to_the_slab_Å": {"Ti1–N(s)": [1.9], "Ti1–Ti(s)": [2.94, 2.98, 3.02, 3.06], "Cl2–Ti(s)": [2.65], "Cl3–Ti(s)": [2.66], "N4–N(s)": [1.4], "N4–Ti(s)": [2.02, 2.06]}, "own_bonds_Å": {"Ti1–Cl2": 2.31, "Ti1–Cl3": 2.3}, "bader_charge_e": -0.77, "bader_charges_e": {"Ti1": 1.37, "Cl2": -0.68, "Cl3": -0.69, "N4": -0.78}, "work_function_eV": {"clean": 3.17, "with_it": 3.9}, "d_band_centre_of_the_bonded_atoms_when_clean_eV": 0.79, "moment_of_the_cell_μB": 0.86, "largest_move_of_a_slab_atom_Å": 0.2, "wavenumbers_cm-1": "59i 76 90 93 137 143 245 335 356 404 406 673", "structure_Å": "Ti1 0.00 0.00 1.94; Cl2 -0.73 2.10 2.56; Cl3 0.34 -2.18 2.60; N4 2.21 1.94 1.13; Ti(s) -2.22 -0.54 -0.10; Ti(s) -0.65 2.09 -0.08; Ti(s) 2.12 0.30 -0.07; Ti(s) 0.33 -2.24 -0.06; N(s) -0.06 -0.06 0.04; Ti(s) 3.66 2.79 -0.05; N(s) 1.48 2.45 0.04"}}, "run_times": ["a search for a fragment's poses with the learned potential PET-MAD (100 atoms): 346 s on 16 vCPUs (AMD EPYC).", "a search for a step's saddles with the learned potential PET-MAD (100 atoms): 814 s on 16 vCPUs (Intel Xeon).", "rev-vdW-DF2 search for a saddle and its ends in our DFT code, with the learned potential PET-MAD choosing the steps (100 atoms): 1,009 s on 16 vCPUs (AMD EPYC).", "rev-vdW-DF2 relaxation of a slab in our DFT code (96 atoms): 72 s on 16 vCPUs (Intel Xeon).", "rev-vdW-DF2 single point on a slab in our DFT code, with a search for lower electronic states, 3 runs (96 to 100 atoms): 50 to 354 s each on 16 vCPUs (AMD EPYC, Intel Xeon).", "r²SCAN+rVV10 single point on a slab in our DFT code, with a search for lower electronic states, 2 runs (96 to 100 atoms): 131 to 432 s each on 16 vCPUs (AMD EPYC).", "optB88-vdW single point on a slab in our DFT code, with a search for lower electronic states, 2 runs (96 to 100 atoms): 105 to 379 s each on 16 vCPUs (AMD EPYC, Intel Xeon).", "RPBE single point on a slab in our DFT code, with a search for lower electronic states, 2 runs (96 to 100 atoms): 47 to 493 s each on 16 vCPUs (Intel Xeon).", "searches for saddles and their ends with a learned potential, and not DFT (100 atoms): 20 s on one shared H100.", "rev-vdW-DF2 force constants of an adsorbate by finite differences in our DFT code (100 atoms): 714 s on 16 vCPUs (AMD EPYC)."]}